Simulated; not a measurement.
{"formula": "CuMgVO4", "space_group": "Cmcm", "property": "point defect", "of": {"defect": "Pr on Cu's site"}, "method": {"name": "HSE06 supercell at one k-point, with the atoms held where r²SCAN left them after a search in PBEsol, and corrected for its size, with the 4f electrons of Pr held in the core, as many as Pr³⁺ has", "program": "VASP 6.6.1, with our DFT code for the band gap and the permittivities, and pydefect 0.10.1 for the correction", "known_error": "This sort of defect wasn't checked systematically, but donors' levels deeper than 0.1 eV were 0.3 eV from measured ones on average, and anion vacancies' 0.5 eV; any level at which the 4f shell of Pr gains or loses an electron is missing, and so is any charge that needs one."}, "notes": ["Charges from +2 to 0 were calculated, in a supercell of 84 atoms whose images lie 9.6 Å apart. There, at one mean-value k-point, away from Γ, VASP relaxed twelve defect structures with PBEsol, and then, with r²SCAN, the best at each charge that the defect held. A relaxation stops, often at its first step in the second functional, once it is predicted to gain under 4 meV more in the first or 8 meV in the second, and that gain is counted. One that runs out of steps may have up to 50 meV left. The size correction (after Kumagai and Oba) uses a static permittivity of 9.6 to 16.5 by axis.", "Each charge's spin was chosen at a k-point that splits degenerate levels, and in PBEsol unless another came close there, so a higher one may be the true one. Only the nearest neighbours are listed, so longer bonds may be left out.", "In such a compound of V, HSE06's gap may be too wide as well as too narrow, and the levels' depths err with it.", "The remaining notes are on the crystal's structure and ground state.", "r²SCAN binds monovalent Cu in oxides too weakly against divalent Cu and the metal, by about 0.1 eV for each Cu atom in our test against measurement. So it makes Cu₂O unstable against CuO and Cu, though the real one is stable.", "r²SCAN puts Cu's and Ag's filled d levels too high, so such a compound's gap is typically 0.8 to 1.5 eV too narrow, and can close."], "caution": "Some of these results are doubtful; see the notes after them.", "structure": {"cell": {"a": 5.7, "b": 8.624, "c": 6.246}, "sites": [["Cu", "4c", 0, 0.3362, 0.25], ["Mg", "4a", 0, 0, 0], ["V", "4c", 0, 0.6436, 0.25], ["O", "8f", 0, 0.2412, 0.5299], ["O", "8g", 0.2479, 0.0231, 0.25]], "relaxed_in": "r²SCAN", "starting_structure": "a calculated one from the Materials Project"}, "values": {"host_band_gap_eV": 2.64, "stable_charges": [2, 1, 0], "further_charges_may_be_stable": true, "transition_levels": [{"charges": "+2/+1", "above_valence_band_eV": 0.65, "below_conduction_band_eV": 1.99}, {"charges": "+1/0", "above_valence_band_eV": 1.39, "below_conduction_band_eV": 1.25}]}, "ground_state": {"method": "r²SCAN", "program": "our DFT code", "energy_above_hull_meV_per_atom": 19, "magnetic_order": "none"}, "notes_on_the_results": {"notes": ["VASP then ran HSE06 on three of the defect's structures and on the perfect cell, with the atoms held. Those are the states that were stable in r²SCAN or might become so, and the hybrid hasn't tested any other charge. The valence-band top is the perfect cell's highest level, moved by r²SCAN's step from its k-point to the true top, and the gap of 2.6 eV is HSE06's by our DFT code.", "As the Fermi level rises through the gap, the defect's charge goes from +2 to +1, then 0. (+2/+1) lies 0.65 eV above the valence-band top and 1.99 eV below the conduction-band bottom. (+1/0) lies 1.39 eV above the valence-band top and 1.25 eV below the conduction-band bottom. No negative state was found to be stable in the gap.", "Counting from the valence-band top, the study from r²SCAN's energies, in the same gap, has (+2/+1) at 1.24 eV; (+1/0) at 1.83 eV.", "At a charge of +2, it has 6 O at 2.24 to 2.64 Å, where Cu had 4 O at 1.93 to 2.16 Å, and lies 0.3 Å off the site. At a charge of +1, with one unpaired electron and 92% of the atoms' spin on one V, it has 8 O at 2.27 to 2.77 Å, where Cu had 4 O at 1.93 to 2.16 Å, and lies 0.5 Å off the site. At a charge of 0, with two unpaired electrons and 89% of the atoms' spin on two V, it has 7 O at 2.28 to 2.61 Å, where Cu had 4 O at 1.93 to 2.16 Å, and lies 0.4 Å off the site.", "At a charge of +2, HSE06 leaves a force of 0.9 eV/Å, net of any in the perfect cell, on an atom, so that state might gain up to some tenths of an eV by relaxing.", "The 4f electrons of Pr are held in the core, so any band edge, level or trapping that they would bring is left out. No run was made at a negative charge, since the search stops where PBEsol shows no level of the defect's own for more electrons, so such a state isn't ruled out."]}, "run_times": {"this_property": ["Our DFT code, r²SCAN single point (14 atoms, 60 k-points): 9 s on 4 vCPUs (AMD EPYC).", "Our DFT code, HSE06 single point with band energies (14 atoms, 180 k-points, bands at 3 k-points): 1.7 min on 16 vCPUs (AMD EPYC).", "Our DFT code, r²SCAN single point with band energies (14 atoms, 180 k-points, bands at 4 k-points): 14 s on 4 vCPUs (AMD EPYC).", "Our DFT code, r²SCAN DFPT Γ-point phonons, permittivity and Born charges with their ground state (14 atoms, 128 k-points, further k-points of its own for the field's response): 36 s on 16 vCPUs (AMD EPYC).", "pydefect, finite-size charge corrections, 10 runs: 2 to 3 s each on 4 vCPUs (AMD EPYC), summing to 21 s.", "Its runs, timed or not, include those on the perfect crystal, and the semilocal search for the defect's structures."]}}